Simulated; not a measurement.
{"formula": "FeSi2", "space_group": "P4/mmm", "property": "orbital make-up of the electronic states", "method": {"name": "r²SCAN, with Löwdin's projections of the states", "program": "our DFT code", "known_error": "In our tests on 61 crystals, our DFT code and VASP agreed within 0.05 eV on a centre and 1 point on a share nine times in ten, but another choice of orbitals often changes a share by 10 to 60% of itself, and typically moves a centre by 0.1 eV, or by 0.3 for an early metal's d and 0.7 for a metal's p."}, "notes": ["Our DFT code projects the states on free atoms' orbitals, made orthogonal by Löwdin's method, and our own script averages over energy, so counts and shares are approximate.", "A shell's centre is the mean energy of the middle 80% of its filled states, over all its element's atoms, and its marks are the means around their 10% and 90% points. Its count includes its share of the bonds, so a formally empty shell has one too.", "Energies are from the Fermi level, and states are counted down to −12 eV, or −17 for Si 3p. A shell may have gaps between its marks, so its centre is a mean and needn't be a level. Weight in a distant band can pull a mark far out, and the centre too.", "Densities of states are of both spins, and are converged to about 5%, except beside narrow peaks and in dips. Those at the Fermi level are averaged over about 0.1 eV, so beside a steep edge they take in its tail.", "The rest of the states lies in shells that aren't named, such as most elements' outer s, or in no orbital, as between the atoms. Most metals' empty p shells aren't projected on, so their neighbours' counts and shares take in part of that weight.", "The remaining notes are on the crystal's structure and ground state.", "A real form can lie above another if it is made at high pressure or temperature. DFT can also misrank two forms, as r²SCAN puts rutile above anatase, and hcp Co above bcc.", "r²SCAN puts the magnetic metals Cr, Fe and Co too low in energy beside many of their compounds, so one that has been made can seem unstable, most of all where that element is among its competing phases."], "caution": "The crystal's structure or ground state is in some doubt; see the notes after the results.", "values": {"filled_shells": {"Fe 3d": {"electrons_per_atom": 7.2, "centre_eV": -2.69, "lower_mark_eV": -5.8, "upper_mark_eV": -1.1}, "Si 3p": {"electrons_per_atom": 2.8, "centre_eV": -5.39, "lower_mark_eV": -10.4, "upper_mark_eV": -2.0}}, "states_at_the_fermi_level_per_eV_per_atom": 0.3, "mean_states_per_eV_per_atom_in_ranges_from_the_fermi_level": {"−1.5 to 0 eV": 0.45, "−0.3 to 0 eV": 0.2, "0 to 0.3 eV": 0.4, "0 to 1.5 eV": 0.4}, "shares_at_the_fermi_level_percent": {"Fe 3d": 75, "Si 3p": 20, "the rest": 6}, "states_at_the_fermi_level_per_eV_per_atom_of_its_element": {"Fe 3d": 0.67, "Si 3p": 0.088}}, "structure": {"cell": {"a": 2.684, "c": 5.102}, "sites": [["Fe", "1a", 0, 0, 0], ["Si", "2h", 0.5, 0.5, 0.2708]], "relaxed_in": "r²SCAN", "starting_structure": "a calculated one from the Materials Project"}, "ground_state": {"method": "r²SCAN", "program": "our DFT code", "energy_above_hull_meV_per_atom": 71, "magnetic_order": "ferromagnetic", "kind_of_order_is_decided_in_this_method": false}, "notes_on_the_results": {"notes": ["Within 1.5 eV of the Fermi level the density of states, per eV and atom and averaged over about 0.1 eV, is highest (1.07) at −1.35 eV. Within 1.5 eV of the Fermi level it is lowest (0.15) at −0.40 eV.", "The remaining notes are on the crystal's structure and ground state.", "The crystal lies 71 meV per atom above another structure of this formula, a measured one (COD 2106045) in space group Cmce.", "The magnetic order is undecided, since the lowest states are too close to rank with confidence. DFT often gives a metal weak moments that the real one lacks, so this one's may not be real."]}, "run_times": {"this_property": ["Our DFT code, r²SCAN single point with density of states (3 atoms, 1,183 k-points, 7,488-point k-mesh for the density of states, spin-polarised): 10 s on 4 vCPUs (AMD EPYC)."]}}